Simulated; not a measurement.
{"series": "Ions by the loss of NCO from M(NCO)4, in the gas", "what_changes": "the central atom, M", "about": "These values are gathered from the members' own records, and the series may have further members that aren't given here. A pair of members is compared in the methods that have both. The methods disagree on it if two put it in opposite orders, each by more than any stated margin, and it's otherwise too close to tell if one is within that margin. Signs are counted likewise. A percentage is null where the mean size is within the margin. Agreement between methods doesn't show that they're right.", "quantities": [{"quantity": "the threshold at 0 K of dissociative attachment, with the electron on what is lost, in eV", "methods_and_checks": ["A threshold is the least energy that an electron has to bring for the parts at rest, with no barrier or resonance calculated, and a negative one means that the step gives out energy. Single points in PySCF, in a triple-zeta basis with diffuse functions (quadruple zeta for CCSD(T)), on ωB97X-D3(BJ) structures, with a shared spin–orbit shift and, unless the value is vertical, zero-point energy. A member may never have been made. Each ion has the lowest form that any start reached. Other isomers weren't searched for, and may lie lower. Thresholds of attachment aren't checked against measurements."], "members": [{"member": "e⁻ + Ti(NCO)4 → Ti(NCO)3 + NCO⁻", "ωB97M-V": 0.41, "PBE0-D3(BJ)": 0.7, "r²SCAN-D4": 1.01, "B2GP-PLYP-D3(BJ)": 0.79}, {"member": "e⁻ + Zr(NCO)4 → Zr(NCO)3 + NCO⁻", "ωB97M-V": 1.61, "PBE0-D3(BJ)": 1.7, "r²SCAN-D4": 1.72, "B2GP-PLYP-D3(BJ)": 1.73}, {"member": "e⁻ + Hf(NCO)4 → Hf(NCO)3 + NCO⁻", "ωB97M-V": 2.05, "PBE0-D3(BJ)": 2.08, "r²SCAN-D4": 2.1, "B2GP-PLYP-D3(BJ)": 2.13}, {"member": "e⁻ + V(NCO)4 → V(NCO)3 + NCO⁻", "note": "ωB97M-V lies 0.31 eV outside the other functionals' range for this value, so the main value is unsure. In smaller compounds of transition metals where it did so, CCSD(T) usually lay towards the others. V(NCO)3 keeps 1 imaginary mode, of up to 252i cm⁻¹, which pushing the atoms that way didn't remove.", "ωB97M-V": -0.43, "PBE0-D3(BJ)": -0.12, "r²SCAN-D4": 0.29, "B2GP-PLYP-D3(BJ)": -0.02}, {"member": "e⁻ + Si(NCO)4 → Si(NCO)3 + NCO⁻", "ωB97M-V": 1.89, "PBE0-D3(BJ)": 1.77, "r²SCAN-D4": 1.72, "B2GP-PLYP-D3(BJ)": 1.83, "CCSD(T)": 1.8}, {"member": "e⁻ + Ge(NCO)4 → Ge(NCO)3 + NCO⁻", "ωB97M-V": 0.61, "PBE0-D3(BJ)": 0.6, "r²SCAN-D4": 0.51, "B2GP-PLYP-D3(BJ)": 0.66}, {"member": "e⁻ + Sn(NCO)4 → Sn(NCO)3 + NCO⁻", "ωB97M-V": 0.08, "PBE0-D3(BJ)": 0.06, "r²SCAN-D4": -0.05, "B2GP-PLYP-D3(BJ)": 0.09}], "agreement": {"margin": 0.05, "all methods": {"on_each_member's_sign": {"agree": 5, "disagree": 1, "too_close_to_tell": 1}, "on_each_pair's_order": {"agree": 18, "disagree": 2, "too_close_to_tell": 1}}, "PBE0-D3(BJ) against ωB97M-V": {"on_each_member's_sign": {"agree": 7, "disagree": 0}, "on_each_pair's_order": {"agree": 20, "disagree": 1}, "mean_difference": 0.0814, "mean_absolute_difference_as_percent_of_the_mean_size": 12.3, "mean_absolute_difference_in_changes_between_members_as_percent_of_their_mean_size": 16.4}, "r²SCAN-D4 against ωB97M-V": {"on_each_member's_sign": {"agree": 5, "disagree": 1, "too_close_to_tell": 1}, "on_each_pair's_order": {"agree": 18, "disagree": 2, "too_close_to_tell": 1}, "mean_difference": 0.154, "mean_absolute_difference_as_percent_of_the_mean_size": 26.6, "mean_absolute_difference_in_changes_between_members_as_percent_of_their_mean_size": 35.4}, "B2GP-PLYP-D3(BJ) against ωB97M-V": {"on_each_member's_sign": {"agree": 6, "disagree": 0, "too_close_to_tell": 1}, "on_each_pair's_order": {"agree": 20, "disagree": 1}, "mean_difference": 0.141, "mean_absolute_difference_as_percent_of_the_mean_size": 15.7, "mean_absolute_difference_in_changes_between_members_as_percent_of_their_mean_size": 18.1}}}, {"quantity": "the threshold at 0 K of dissociative ionisation, in eV", "methods_and_checks": ["A threshold is the least energy that an electron has to bring for the parts at rest, with no barrier or resonance calculated, and a negative one means that the step gives out energy. Single points in PySCF, in a triple-zeta basis with diffuse functions (quadruple zeta for CCSD(T)), on ωB97X-D3(BJ) structures, with a shared spin–orbit shift and, unless the value is vertical, zero-point energy. A member may never have been made. Each ion has the lowest form that any start reached. Other isomers weren't searched for, and may lie lower. The check that follows covers only the members that are marked as within it. On 16 measured thresholds of dissociative ionisation (of halomethanes, three hydrides and three carbonyls), ωB97M-V is off by a mean of 0.25 eV (2.1%), which passes the limit of 3% that was set beforehand, as do its trends."], "members": [{"member": "e⁻ + Ti(NCO)4 → Ti(NCO)3⁺ + NCO + 2 e⁻", "ωB97M-V": 12.33, "PBE0-D3(BJ)": 12.34, "r²SCAN-D4": 12.28, "B2GP-PLYP-D3(BJ)": 12.47}, {"member": "e⁻ + Zr(NCO)4 → Zr(NCO)3⁺ + NCO + 2 e⁻", "ωB97M-V": 12.37, "PBE0-D3(BJ)": 12.32, "r²SCAN-D4": 12.25, "B2GP-PLYP-D3(BJ)": 12.56}, {"member": "e⁻ + Hf(NCO)4 → Hf(NCO)3⁺ + NCO + 2 e⁻", "ωB97M-V": 12.71, "PBE0-D3(BJ)": 12.65, "r²SCAN-D4": 12.63, "B2GP-PLYP-D3(BJ)": 12.89}, {"member": "e⁻ + V(NCO)4 → V(NCO)3⁺ + NCO + 2 e⁻", "ωB97M-V": 11.79, "PBE0-D3(BJ)": 11.81, "r²SCAN-D4": 11.72, "B2GP-PLYP-D3(BJ)": 11.77}, {"member": "e⁻ + Si(NCO)4 → Si(NCO)3⁺ + NCO + 2 e⁻", "ωB97M-V": 12.47, "PBE0-D3(BJ)": 12.53, "r²SCAN-D4": 12.47, "B2GP-PLYP-D3(BJ)": 12.65, "CCSD(T)": 12.62}, {"member": "e⁻ + Ge(NCO)4 → Ge(NCO)3⁺ + NCO + 2 e⁻", "ωB97M-V": 12.14, "PBE0-D3(BJ)": 12.14, "r²SCAN-D4": 12.08, "B2GP-PLYP-D3(BJ)": 12.32}, {"member": "e⁻ + Sn(NCO)4 → Sn(NCO)3⁺ + NCO + 2 e⁻", "ωB97M-V": 12.12, "PBE0-D3(BJ)": 12.06, "r²SCAN-D4": 12.0, "B2GP-PLYP-D3(BJ)": 12.25}], "agreement": {"margin": 0.05, "all methods": {"on_each_member's_sign": {"agree": 7, "disagree": 0}, "on_each_pair's_order": {"agree": 19, "disagree": 0, "too_close_to_tell": 2}}, "PBE0-D3(BJ) against ωB97M-V": {"on_each_member's_sign": {"agree": 7, "disagree": 0}, "on_each_pair's_order": {"agree": 19, "disagree": 0, "too_close_to_tell": 2}, "mean_difference": -0.0114, "mean_absolute_difference_as_percent_of_the_mean_size": 0.3, "mean_absolute_difference_in_changes_between_members_as_percent_of_their_mean_size": 15.7}, "r²SCAN-D4 against ωB97M-V": {"on_each_member's_sign": {"agree": 7, "disagree": 0}, "on_each_pair's_order": {"agree": 19, "disagree": 0, "too_close_to_tell": 2}, "mean_difference": -0.0714, "mean_absolute_difference_as_percent_of_the_mean_size": 0.6, "mean_absolute_difference_in_changes_between_members_as_percent_of_their_mean_size": 14.1}, "B2GP-PLYP-D3(BJ) against ωB97M-V": {"on_each_member's_sign": {"agree": 7, "disagree": 0}, "on_each_pair's_order": {"agree": 19, "disagree": 0, "too_close_to_tell": 2}, "mean_difference": 0.14, "mean_absolute_difference_as_percent_of_the_mean_size": 1.2, "mean_absolute_difference_in_changes_between_members_as_percent_of_their_mean_size": 20.9}}}, {"quantity": "the threshold at 0 K of dissociative attachment, with the electron on what remains, in eV", "methods_and_checks": ["A threshold is the least energy that an electron has to bring for the parts at rest, with no barrier or resonance calculated, and a negative one means that the step gives out energy. Single points in PySCF, in a triple-zeta basis with diffuse functions (quadruple zeta for CCSD(T)), on ωB97X-D3(BJ) structures, with a shared spin–orbit shift and, unless the value is vertical, zero-point energy. A member may never have been made. Each ion has the lowest form that any start reached. Other isomers weren't searched for, and may lie lower. Thresholds of attachment aren't checked against measurements."], "members": [{"member": "e⁻ + Ti(NCO)4 → Ti(NCO)3⁻ + NCO", "note": "ωB97M-V lies 0.36 eV outside the other functionals' range for this value, so the main value is unsure. In smaller compounds of transition metals where it did so, CCSD(T) usually lay towards the others.", "ωB97M-V": 1.69, "PBE0-D3(BJ)": 2.05, "r²SCAN-D4": 2.49, "B2GP-PLYP-D3(BJ)": 2.29}, {"member": "e⁻ + Zr(NCO)4 → Zr(NCO)3⁻ + NCO", "note": "The methods disagree on the spin of Zr(NCO)3⁻: the triplet is lower in PBE0-D3(BJ), by up to 0.02 eV. The relaxed Zr(NCO)3⁻ is taken as the singlet in every method. In the reference determinant of B2GP-PLYP-D3(BJ), Zr(NCO)3⁻ is a mixture of spins (⟨S²⟩ is 0.61, against 0.00 for a pure singlet), which makes B2GP-PLYP-D3(BJ) less sure.", "ωB97M-V": 3.58, "PBE0-D3(BJ)": 3.71, "r²SCAN-D4": 3.68, "B2GP-PLYP-D3(BJ)": 3.89}, {"member": "e⁻ + Hf(NCO)4 → Hf(NCO)3⁻ + NCO", "ωB97M-V": 4.09, "PBE0-D3(BJ)": 4.2, "r²SCAN-D4": 4.25, "B2GP-PLYP-D3(BJ)": 4.27}, {"member": "e⁻ + V(NCO)4 → V(NCO)3⁻ + NCO", "note": "ωB97M-V lies 0.44 eV outside the other functionals' range for this value, so the main value is unsure. In smaller compounds of transition metals where it did so, CCSD(T) usually lay towards the others.", "ωB97M-V": -0.07, "PBE0-D3(BJ)": 0.37, "r²SCAN-D4": 0.97, "B2GP-PLYP-D3(BJ)": 0.54}, {"member": "e⁻ + Si(NCO)4 → Si(NCO)3⁻ + NCO", "ωB97M-V": 2.43, "PBE0-D3(BJ)": 2.48, "r²SCAN-D4": 2.48, "B2GP-PLYP-D3(BJ)": 2.61, "CCSD(T)": 2.43}, {"member": "e⁻ + Ge(NCO)4 → Ge(NCO)3⁻ + NCO", "ωB97M-V": 0.09, "PBE0-D3(BJ)": 0.17, "r²SCAN-D4": 0.08, "B2GP-PLYP-D3(BJ)": 0.29}, {"member": "e⁻ + Sn(NCO)4 → Sn(NCO)3⁻ + NCO", "ωB97M-V": -0.82, "PBE0-D3(BJ)": -0.78, "r²SCAN-D4": -0.88, "B2GP-PLYP-D3(BJ)": -0.77}], "agreement": {"margin": 0.05, "all methods": {"on_each_member's_sign": {"agree": 6, "disagree": 1}, "on_each_pair's_order": {"agree": 19, "disagree": 1, "too_close_to_tell": 1}}, "PBE0-D3(BJ) against ωB97M-V": {"on_each_member's_sign": {"agree": 6, "disagree": 1}, "on_each_pair's_order": {"agree": 20, "disagree": 1}, "mean_difference": 0.173, "mean_absolute_difference_as_percent_of_the_mean_size": 9.5, "mean_absolute_difference_in_changes_between_members_as_percent_of_their_mean_size": 7.7}, "r²SCAN-D4 against ωB97M-V": {"on_each_member's_sign": {"agree": 6, "disagree": 1}, "on_each_pair's_order": {"agree": 19, "disagree": 1, "too_close_to_tell": 1}, "mean_difference": 0.297, "mean_absolute_difference_as_percent_of_the_mean_size": 17.4, "mean_absolute_difference_in_changes_between_members_as_percent_of_their_mean_size": 20.6}, "B2GP-PLYP-D3(BJ) against ωB97M-V": {"on_each_member's_sign": {"agree": 6, "disagree": 1}, "on_each_pair's_order": {"agree": 20, "disagree": 1}, "mean_difference": 0.304, "mean_absolute_difference_as_percent_of_the_mean_size": 16.7, "mean_absolute_difference_in_changes_between_members_as_percent_of_their_mean_size": 10.9}}}]}